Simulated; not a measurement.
{"formula": "La4FeIn", "space_group": "Immm", "property": "electric field gradients and quadrupole couplings", "method": {"name": "r²SCAN", "program": "dft", "known_error": "In our tests on 74 crystals, none a known magnet or with a U, 83 quadrupole couplings lay typically 10% from the measured ones, but small ones can be far off, and in four salts with nearly degenerate d orbitals Fe's Mössbauer splittings were mostly 1.6 to 3 times too large."}, "notes": ["The gradients are for atoms at rest. Vzz is the tensor's principal value of largest size. A coupling is the size of eQVzz/h, for the isotope's tabulated quadrupole moment Q (Stone, IAEA, INDC(NDS)-0833, 2021). A site's number counts its element's sites in the structure's order.", "Spin–orbit coupling is left out, which can move the gradients at and beside In. In our tests it moved some heavy elements' by next to nothing, and Bi's in Bi₂Se₃ by over half.", "At La1, La2, La3 and Fe, a coarser mesh of k-points may change the gradient by up to a quarter, or by 0.04 × 10²¹ V/m² where it is small.", "The remaining notes are on the crystal's structure and ground state.", "r²SCAN puts the magnetic metals Cr, Fe and Co too low in energy beside many of their compounds, so one that has been made can seem unstable, most of all where that element is among its competing phases.", "r²SCAN can give a metal moments that are too large, or that the real one lacks, and can choose the wrong order."], "caution": "Some of these results are doubtful; see the notes after them.", "structure": {"cell": {"a": 6.139, "b": 7.406, "c": 16.046}, "sites": [["La", "4g", 0, 0.2771, 0], ["La", "4i", 0, 0, 0.19], ["La", "8l", 0, 0.2359, 0.3797], ["Fe", "4e", 0.3109, 0, 0], ["In", "4j", 0.5, 0, 0.3054]], "relaxed_in": "r²SCAN", "starting_structure": "a calculated one from the Alexandria database"}, "values": {"sites": {"La1": {"Vzz_1e21_V_per_m2": -11.4, "asymmetry": 0.44, "isotope": "139La", "quadrupole_coupling_size_MHz": 57.0, "highest_NQR_line_MHz": 12.0}, "La2": {"Vzz_1e21_V_per_m2": 8.76, "asymmetry": 0.99, "isotope": "139La", "quadrupole_coupling_size_MHz": 43.6, "highest_NQR_line_MHz": 8.37}, "La3": {"Vzz_1e21_V_per_m2": 6.0, "asymmetry": 0.07, "isotope": "139La", "quadrupole_coupling_size_MHz": 29.9, "highest_NQR_line_MHz": 6.4}, "Fe": {"Vzz_1e21_V_per_m2": -2.05, "asymmetry": 0.91}, "In": {"Vzz_1e21_V_per_m2": -3.01, "asymmetry": 0.09, "Vzz_axis": "along c", "isotope": "115In", "quadrupole_coupling_size_MHz": 56.2, "highest_NQR_line_MHz": 9.35}}}, "ground_state": {"method": "r²SCAN", "program": "dft", "energy_above_hull_meV_per_atom": 78, "magnetic_order": "antiferromagnetic"}, "notes_on_the_results": {"notes": ["By Löwdin's projections, In's p orbital along the axis of Vzz holds 0.82 electrons, and the two across it 0.81 each on average. These counts move charge from anions to cations, so they compare only between sites with like neighbours, and to about 0.03 electron. In our tests an imbalance of under 0.2 electron followed the gradient poorly.", "The gradients are those of the magnetic state, whose order, uneven filling of the orbitals or slight distortion can give a site a gradient or an asymmetry that the structure's symmetry forbids. Where it makes a site's atoms differ, the largest is given. Vzz runs from +5.75 to +6.00 at La3. An NQR line leaves out the hyperfine field of that order, which would split it.", "Where the asymmetry is near 1, Vzz's sign and axis say little.", "The remaining notes are on the crystal's structure and ground state.", "The crystal's relaxation moved far from the starting structure.", "The crystal's relaxation began in space group C2/m with 12 atoms in the primitive cell, and ended within 0.03 Å of the higher symmetry of space group Immm.", "In its magnetic order, a distortion strains the crystal by up to 0.3% and shifts atoms by up to 0.05 Å, which is averaged out in the structure that is given."]}, "run_times": {"this_property": ["r²SCAN single point with electric field gradients, 2 runs (24 atoms, spin-polarised): 5.3 min (144 k-points) and 32 min (288 k-points) on 16 vCPUs (AMD EPYC).", "r²SCAN single point (24 atoms, 128 k-points, spin-polarised): 6.9 min on 16 vCPUs (AMD EPYC).", "Together these used 12 vCPU-hours."]}}